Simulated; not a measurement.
{"formula": "Ba6SeS5", "space_group": "C2/m", "property": "large polarons", "method": {"name": "r²SCAN+rVV10, by Fröhlich's model and Feynman's solution of it, from the band masses, the Born charges and the vibrations at Γ, with the response to a field in r²SCAN", "program": "dft", "known_error": "In our tests on six simple semiconductors and halides, the electrons' coupling lay within 20% of the value that follows from measurements in five (listed by Devreese, arXiv:cond-mat/0004497) and was half of it in CuCl (whose measured phonon we took from memory), and holes, edges of d or f bands and compounds of Pb, Bi or Po weren't tested."}, "notes": ["Spin–orbit coupling is left out. Where an edge is made of the levels of Se, other than s levels, it can change that carrier's mass severalfold, and the other values change with the mass.", "Masses are in electron masses, at the polar phonons' energy from each band edge, and α is the Fröhlich coupling. The model leaves out short-range forces, which can trap a carrier whatever its α.", "Here k is in the reciprocal vectors of the cell that is given.", "The remaining notes are on the crystal's structure and ground state.", "The gap in r²SCAN+rVV10 is typically 20 to 30% too narrow, by our tests."], "caution": "Some of these results are doubtful; see the notes after them.", "values": {"electron_frohlich_coupling": null, "electron_polaron_binding_meV": null, "electron_polaron_mass_m_e": null, "hole_frohlich_coupling": 3.03, "hole_polaron_binding_meV": 95, "hole_polaron_mass_m_e": 1.8, "mean_longitudinal_polar_phonon_meV": 30}, "structure": {"cell": {"a": 7.873, "b": 13.637, "c": 7.872, "beta": 109.48}, "sites": [["Ba", "4i", 0.2542, 0, 0.7465], ["Ba", "8j", 0.2465, 0.3306, 0.7478], ["Se", "2a", 0, 0, 0], ["S", "2d", 0, 0.5, 0.5], ["S", "4g", 0, 0.3332, 0], ["S", "4h", 0, 0.1658, 0.5]], "relaxed_in": "r²SCAN+rVV10", "starting_structure": "a calculated one from the Alexandria database"}, "ground_state": {"method": "r²SCAN+rVV10", "program": "dft", "energy_above_hull_meV_per_atom": 3, "magnetic_order": "none"}, "notes_on_the_results": {"notes": ["ε∞ is 4.48 and ε₀ is 12.6, and 1/ε∞ − 1/ε₀, as a mean over directions, is 0.144. The longitudinal polar modes that screen most lie at about 31 meV.", "Electrons, at the zone-boundary point k = (0.5, 0.5, −0.5): the conductivity mass is 0.43, and α uses ⟨√m⟩² = 0.47. Summed over the polar modes, α is 2.11, and with a mean phonon of 30 meV the length √(ħ/2mω) is 16.4 Å. The polaron is bound by 65.2 meV, and its mass is 0.69. With the band's anisotropy, the coupling is taken to add to the polaron's mass as α = 2.35 would in a round band. By direction and band, the masses run from about 0.32 to 1.2 or more, so one mass stands for them only roughly. None of these numbers for the electrons counts as a value, since in r²SCAN+rVV10 another valley at the zone-boundary point k = (0, 1, 0), or a flat stretch of the band, lies within 0.05 eV of their edge, and the model leaves that out.", "Holes, at Γ: the conductivity mass is 0.92, and α uses ⟨√m⟩² = 0.97, over 3 bands. Summed over the polar modes, α is 3.03, and with a mean phonon of 30 meV the length √(ħ/2mω) is 11.4 Å. The polaron is bound by 94.8 meV, and its mass is 1.8. The bands' mixing, which is left out, would make the polaron heavier. By direction and band, the masses run from about 0.25 to 2.6 or more, so one mass stands for them only roughly. Another valley at a point near k = (0.66, 0, −0.34), 0.10 eV further from the gap, is left out."]}, "run_times": {"this_property": ["r²SCAN+rVV10 finite-difference Γ-point phonons with their ground state (12 atoms, 36 k-points): 80 s on 16 vCPUs (AMD EPYC).", "r²SCAN DFPT permittivity and Born charges with their ground state (12 atoms, 36 k-points, further k-points of its own for the field's response): 35 s on 16 vCPUs (AMD EPYC).", "r²SCAN+rVV10 single point with band energies, 2 runs (12 atoms, 3×3×3 k-mesh): 16 s (bands at 105 k-points) and 18 s (bands at 189 k-points) on 16 vCPUs (AMD EPYC).", "r²SCAN+rVV10 single point with band energies, 5 runs (12 atoms, 3×3×3 k-mesh): from 10 s (bands at 5 k-points) to 13 s (bands at 11 k-points) on 4 vCPUs (AMD EPYC), summing to 59 s.", "Together these used 44 vCPU-minutes."]}}